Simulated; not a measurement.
{"formula": "RhGe", "space_group": "P2_1/c", "property": "Bader charges", "method": {"name": "r²SCAN, with Bader's analysis of the density", "program": "our DFT code", "known_error": "In our tests on over 100 crystals, our DFT code's and VASP's mean charges of an element differed by 0.01 e in the median, and by about 0.3 e at most, in perchlorates, where our DFT code's match a calculation with all the electrons."}, "notes": ["A Bader charge is not an oxidation state: in a salt it's usually smaller, and in an alloy it also counts how the atoms share the space.", "Our own script averages the atoms' charges, and gives any maximum of the density on a bond between two like atoms of a non-metal or metalloid to those atoms.", "Electrons between the atoms, as in an electride, count as an atom's unless the density has a maximum there."], "structure": {"cell": {"a": 4.737, "b": 4.678, "c": 5.783, "beta": 114.45}, "sites": [["Rh", "4e", 0.1993, 0.1403, 0.3754], ["Ge", "4e", 0.2827, 0.6506, 0.5526]], "relaxed_in": "r²SCAN", "starting_structure": "a calculated one from the Alexandria database"}, "values": {"mean_charges_e": {"Rh": -0.43, "Ge": 0.43}, "mean_basin_volumes_Å3": {"Rh": 16.1, "Ge": 13.1}}, "ground_state": {"method": "r²SCAN", "program": "our DFT code", "energy_above_hull_meV_per_atom": 64, "magnetic_order": "none"}, "notes_on_the_results": {"notes": ["The remaining notes are on the crystal's structure and ground state.", "The crystal lies 64 meV per atom above another structure of this formula, a measured one (COD 9008941) in space group Pnma."]}, "run_times": {"this_property": ["Our DFT code, r²SCAN single point with Bader charges (8 atoms, 756 k-points): 26 s on 16 vCPUs (Intel Xeon)."]}}